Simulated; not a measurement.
{"formula": "Y6NiGa2", "space_group": "P-62m", "property": "magnetic moments under pressure", "method": {"name": "r²SCAN, from cells of slightly less and more volume with the shape and atoms relaxed, at 0 K", "program": "dft", "known_error": "In our tests of r²SCAN on three strongly magnetic metals, the net moment's fall with pressure was within 12% of the measured one in two of them, but three times too small in YFe₂, and in 29 crystals whose d ln m/d ln V was 1 or more, another meta-GGA found no magnetic order in half, and typically differed by a factor of two in the rest."}, "notes": ["The remaining notes are on the crystal's structure and ground state.", "r²SCAN can give a metal moments that are too large, or that the real one lacks, and can choose the wrong order."], "values": {"log_moment_slope_with_log_volume": 0.2, "hydrostatic_bulk_modulus_GPa": 58.3}, "structure": {"cell": {"a": 8.434, "c": 3.777}, "sites": [["Y", "3f", 0.4085, 0, 0], ["Y", "3g", 0.7563, 0, 0.5], ["Ni", "1a", 0, 0, 0], ["Ga", "2d", "1/3", "2/3", 0.5]], "relaxed_in": "r²SCAN", "starting_structure": "a calculated one from the Alexandria database"}, "ground_state": {"method": "r²SCAN", "program": "dft", "energy_above_hull_meV_per_atom": 45, "magnetic_order": "ferromagnetic"}, "notes_on_the_results": {"notes": ["With 2% less and more volume (steps of 0.02 in ln V), and the shape and atoms relaxed, in the same magnetic order, the pressure changes by +1.20 and −1.13 GPa, which is a bulk modulus of 58.3 GPa. Each 1% of volume changes a by 0.33% and c by 0.34%.", "The integral of the spin density's size, which is 0.47 μB per atom, changes by −0.45% when squeezed and by +0.34% when stretched, so d ln m/d ln V is 0.20. The net moment changes by +0.012 and −0.013 μB per formula unit."]}, "run_times": {"this_property": ["r²SCAN relaxation in a fixed cell, 5 runs (9 atoms, 468 k-points, spin-polarised): from 21 s (3 steps) to 92 s (2 steps) on 16 vCPUs, summing to 3.8 min."]}}